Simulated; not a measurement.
{"formula": "CsCoFe2Cl8", "space_group": "P-1", "property": "magnetic ground state among collinear orders", "method": {"name": "r²SCAN+U+rVV10 (U = 2.3 eV on Co and 2.5 eV on Fe)", "program": "dft", "known_error": "On oxides and halides with a U in our tests, it told rightly whether a magnet has a net moment or is an antiferromagnet in 158 of 184, missed measured ordered moments by 0.3 μB on average, and gave an order to 10 of 11 that really have none. Its competing phases and elements may have used any of our builds. Put on one zero, their energies agreed within 0.13 meV per atom in nine of ten, but about one magnetic run in fifty ended in another state."}, "notes": ["The moments are spins alone, and a site's is that within a sphere whose radius is about 0.4 of its atom's shortest bond.", "A label such as Cl2 counts that element's sites, in the structure's order.", "The crystal's structure is within 0.1 Å of space group C2/m.", "With a U, an order of the d orbitals can distort a crystal far more than it really does."], "caution": "Some of these results are doubtful; see the notes after them.", "values": {"magnetic_order": "ferrimagnetic", "kind_of_order_is_decided_in_this_method": false, "net_moment_μB_per_formula_unit": 6.0, "magnetisation_T": 0.21, "site_moments_μB": {"Co": -2.63, "Fe": 3.7, "Cl2": 0.06, "Cl4": 0.1, "Cl1": 0.05, "Cl3": 0.05}, "spin_polarisation_at_fermi_level_percent": -100, "whole_band_gap_of_the_insulating_spin_eV": 3.14, "list_of_orders": [{"order": "the ground state's order (spins opposed in all of the Co–Fe pairs at 4.09 Å, all at 4.17 Å and none of the Fe–Fe pairs at 5.66 Å)", "energy_meV_per_magnetic_atom": -39}, {"order": "spins opposed in all of the Co–Fe pairs at 4.09 Å, all at 4.17 Å and all of the Fe–Fe pairs at 5.66 Å", "energy_meV_per_magnetic_atom": -39}, {"order": "spins opposed in none of the Co–Fe pairs at 4.09 Å, all at 4.17 Å and none of the Fe–Fe pairs at 5.66 Å", "energy_meV_per_magnetic_atom": -24}, {"order": "parallel spins", "energy_meV_per_magnetic_atom": 0}]}, "structure": {"cell": {"a": 6.141, "b": 6.184, "c": 9.442, "alpha": 80.59, "beta": 80.26, "gamma": 68.51}, "sites": [["Cs", "1a", 0, 0, 0], ["Co", "1b", 0, 0, 0.5], ["Fe", "2i", 0.396, 0.3968, 0.301], ["Cl", "2i", 0.2077, 0.7161, 0.6908], ["Cl", "2i", 0.2351, 0.2358, 0.5053], ["Cl", "2i", 0.2826, 0.7908, 0.308], ["Cl", "2i", 0.3291, 0.3243, 0.0926]], "relaxed_in": "r²SCAN+U+rVV10 (U = 2.3 eV on Co and 2.5 eV on Fe)", "starting_structure": "a calculated one from the Alexandria database"}, "ground_state": {"method": "r²SCAN+U+rVV10", "program": "dft", "energy_above_hull_meV_per_atom": 94}, "notes_on_the_results": {"notes": ["By their coarse meshes of k-points, the list's energies can be several meV off.", "The polarisation is averaged over about 0.1 eV, and is negative since it favours the minority spin.", "The crystal's relaxation began in space group C2/m with 12 atoms in the primitive cell, and didn't keep that symmetry.", "The magnetic order is undecided, since the lowest states are too close to rank with confidence. One of them has opposed spins and no net moment, and the values are for another. Spins are opposed in all of the Co–Fe pairs at 4.10 Å and in all at 4.18 Å.", "This is the lowest state found from 23 collinear starts. The list's distances and energies, per Co or Fe atom, are from rougher runs with fewer k-points, on the structure relaxed from parallel spins. With the two compared states relaxed and with the full k-points, this state lies 41 meV per Co or Fe atom below parallel spins. The list leaves out further states, from −23 up.", "The electrons with a U may settle in several states, and this is the lowest that a search found in this cell. The orbitals with a U have less symmetry than the starting structure, and the atoms were free to follow.", "The ground state's Fermi level lies about 0.2 eV above a gap of about 1.2 eV, with 1 electron between them for every 12 atoms, and about 0.1 eV below a gap of about 1.5 eV, with 1 hole between them for every 12 atoms. It is a half-metal, with its gap in the majority spin.", "The crystal comes out as a metal with its U, which suits insulators: a U favours moments, and an order of charges or orbitals that would open a gap can be missed."]}}